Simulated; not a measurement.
{"formula": "Ba3CaPd8", "space_group": "R3m", "property": "plasma frequency and Fermi velocity", "method": {"name": "r²SCAN", "program": "The DFT code and BoltzTraP2 26.3.1", "known_error": "In our tests on 28 metals, its plasma frequencies missed the measured ones by 13% in the median and were mostly too high, most of all in the magnets Fe and FeSn, at 1.7 and 2.6 times the measured."}, "notes": ["BoltzTraP2 interpolated the bands from 663 irreducible k-points. The sums over the Fermi surface are at 300 K, without spin–orbit coupling. The plasma frequency is Drude's, unscreened. All electrons are taken to have one mean free path λ, which isn't calculated. Correlations that make electrons heavier are left out."], "structure": {"cell": {"a": 5.612, "c": 27.514}, "sites": [["Ba", "3a", 0, 0, 0], ["Ba", "3a", 0, 0, 0.1253], ["Ba", "3a", 0, 0, 0.5018], ["Ca", "3a", 0, 0, 0.6267], ["Pd", "3a", 0, 0, 0.3128], ["Pd", "3a", 0, 0, 0.8134], ["Pd", "9b", 0.1662, 0.8338, 0.8987], ["Pd", "9b", 0.1679, 0.8321, 0.3945]], "relaxed_in": "r²SCAN", "starting_structure": "a calculated one from the Alexandria database"}, "values": {"plasma_frequency_eV": 2.27, "rms_fermi_velocity_1e5_m_per_s": 3.36, "resistivity_times_mean_free_path_1e-16_ohm_m2": 40.9, "lowest_plasma_frequency_eV": 2.19, "highest_plasma_frequency_eV": 2.42, "resistivity_times_mean_free_path_along_best_axis_1e-16_ohm_m2": 32.5, "resistivity_times_mean_free_path_along_worst_axis_1e-16_ohm_m2": 46.9}, "ground_state": {"method": "r²SCAN", "program": "dft", "energy_above_hull_meV_per_atom": 23, "magnetic_order": "none"}, "notes_on_the_results": {"notes": ["The plasma frequency is 2.19 eV in the ab plane and 2.42 along c, with a root mean square of 2.27. On their own k-mesh, these sums have 0.36 states per eV and atom at the Fermi level.", "The resistivity times λ is 46.9 × 10⁻¹⁶ Ω m² in the ab plane and 32.5 along c, with a harmonic mean of 40.9."]}, "run_times": {"this_property": ["r²SCAN single point with band energies (12 atoms, 196 k-points, bands at 42 k-points): 28 s on 4 vCPUs (AMD EPYC).", "r²SCAN single point with band energies, 6 runs (12 atoms, 196 k-points): from 19 s (bands at 98 k-points) to 54 s (bands at 663 k-points) on 16 vCPUs (AMD EPYC), summing to 3.5 min.", "BoltzTraP2, band interpolation and Boltzmann transport, 4 runs (12 atoms, 7 bands): from 3 s (42 irreducible k-points) to 6 s (663 irreducible k-points) on 4 vCPUs (AMD EPYC), summing to 16 s.", "Together these used 59 vCPU-minutes."]}}